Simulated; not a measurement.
{"formula": "NbVSnC", "space_group": "P-3m1", "property": "electric field gradients and quadrupole couplings", "method": {"name": "r²SCAN", "program": "dft", "known_error": "In our tests on 74 crystals, none a known magnet or with a U, 83 quadrupole couplings lay typically 10% from the measured ones, but small ones can be far off, and in four salts with nearly degenerate d orbitals Fe's Mössbauer splittings were mostly 1.6 to 3 times too large."}, "notes": ["The gradients are for atoms at rest. Vzz is the tensor's principal value of largest size. A coupling is the size of eQVzz/h, for the isotope's tabulated quadrupole moment Q (Stone, IAEA, INDC(NDS)-0833, 2021). A site's number counts its element's sites in the structure's order.", "Spin–orbit coupling is left out, which can move the gradients at and beside Sn. In our tests it moved some heavy elements' by next to nothing, and Bi's in Bi₂Se₃ by over half.", "The gradients are those of the magnetic state, whose order, uneven filling of the orbitals or slight distortion can give a site a gradient or an asymmetry that the structure's symmetry forbids. Where it makes a site's atoms differ, the largest is given. An NQR line leaves out the hyperfine field of that order, which would split it.", "The remaining notes are on the crystal's structure and ground state.", "r²SCAN puts grey tin, the reference for Sn, about 0.1 eV per atom too far below white tin, the metal (against the real difference in Mehl et al., arXiv:2010.07168). So a metal's formation energy can be about 0.1 eV too high for each Sn atom, as our fit to measured intermetallics also finds, with a wide scatter. That changes its energy above the hull only where elemental Sn is a competing phase."], "caution": "Some of these results are doubtful; see the notes after them.", "values": {"sites": {"Nb": {"Vzz_1e21_V_per_m2": 2.39, "asymmetry": 0.0, "Vzz_axis": "along c", "isotope": "93Nb", "quadrupole_coupling_size_MHz": 18.5, "highest_NQR_line_MHz": 3.09}, "V": {"Vzz_1e21_V_per_m2": 1.83, "asymmetry": 0.0, "isotope": "51V", "quadrupole_coupling_size_MHz": 2.3, "highest_NQR_line_MHz": 0.493}, "Sn": {"Vzz_1e21_V_per_m2": -27.0, "asymmetry": 0.0}, "C1": {"Vzz_1e21_V_per_m2": 0.21, "asymmetry": 0.0}, "C2": {"Vzz_1e21_V_per_m2": 0.23, "asymmetry": 0.0}}}, "structure": {"cell": {"a": 3.193, "c": 13.36}, "sites": [["Nb", "2d", "1/3", "2/3", 0.0877], ["V", "2d", "1/3", "2/3", 0.43], ["Sn", "2d", "1/3", "2/3", 0.7361], ["C", "1a", 0, 0, 0], ["C", "1b", 0, 0, 0.5]], "relaxed_in": "r²SCAN", "starting_structure": "a calculated one, made by putting other elements into a structure from the Materials Project or the Crystallography Open Database and relaxing it with the learned potential PET-OMat"}, "ground_state": {"method": "r²SCAN", "program": "dft", "energy_above_hull_meV_per_atom": 34, "magnetic_order": "antiferromagnetic", "kind_of_order_is_decided_in_this_method": false}, "notes_on_the_results": {"notes": ["By Löwdin's projections, Nb's d orbitals hold 4.21 electrons, and dxy + dx²−y² − (dxz + dyz)/2 − dz² is −0.03, with z along the axis of Vzz. These counts move charge from anions to cations, so they compare only between sites with like neighbours, and to about 0.03 electron. A positive imbalance makes Vzz more positive, but uneven p orbitals, which aren't counted, often outweigh it.", "At V, Sn, C1 and C2, a coarser mesh of k-points may change the gradient by up to a quarter, or by 0.04 × 10²¹ V/m² where it is small.", "The remaining notes are on the crystal's structure and ground state.", "The magnetic order is undecided, since the lowest states are too close to rank with confidence. Only some starts reach its moments, and DFT often gives such a metal moments that the real one lacks, so this one's may not be real."]}, "run_times": {"this_property": ["r²SCAN single point with electric field gradients, 2 runs (16 atoms, spin-polarised): 25 s (512 k-points) and 43 s (882 k-points) on 16 vCPUs (AMD EPYC).", "r²SCAN single point (16 atoms, 486 k-points, spin-polarised): 33 s on 16 vCPUs (AMD EPYC).", "Together these used 27 vCPU-minutes."]}}